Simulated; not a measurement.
{"material": "amorphous Sn₇₄Si₁₀Al₉W₇ oxide", "family": "amorphous oxide semiconductors", "design": {"base": "Sn", "second": "Si", "second_percent": 10, "third": "W", "third_percent": 7, "fourth": "Al", "fourth_percent": 9}, "nominal_atomic_percent": {"Al": 2.98, "O": 66.94, "Si": 3.31, "Sn": 24.46, "W": 2.31}, "method": "One cell of this glass, which learned potentials quenched from the melt and DFT then relaxed. One cell's values scatter about the glass's. Springs kept the hot anions from pairing. So fast a quench leaves more disorder than a real glass has, and the composition may really crystallise or unmix. VASP then calculated the cells in r²SCAN+rVV10 at one k-point, without spin. A cell counts as relaxed if no force is over 0.15 eV/Å. A learned potential proposes how the ions follow a strain or a field, and directions in which it slides are pinned. That can leave one cell's modulus a fifth too high. The moduli are Voigt's averages, an upper bound. Neighbours are counted within 1.32 times the cation's usual distance to its three nearest anions, and their means are over the cations. The mean bond length averages each kind of bond's median. The formation energy is from the elements' crystals and molecules, whose runs had their own cutoff and k-meshes, with no correction. The electrons' responses are plain r²SCAN's. ε∞ is from our DFT code, by perturbation theory on a 3×3×3 mesh, with the cells as VASP had relaxed them. The ions' part of κ is VASP's, with Born charges from a finite field at one k-point. The spectrum is VASP's, of independent electrons on a 3×3×3 mesh, with the empty bands raised by HSE06's shift. Tauc's line is fitted where α is 30,000 to 200,000 per cm, and no gap is given where it ends well below the cells' lowest transitions. The index is at 633 nm, from our DFT code's ε∞, with that spectrum's dispersion.", "check_against_measurements": {"summary": "Against measurements on dense films and bulk glasses of oxides and oxynitrides, this method's mean error, and its root-mean-square error in a change, were: density 1% low and 5% (45 cases); Young's modulus 18% low and 21% (29 cases); index 1% high and 3% (34 cases); dielectric constant κ 3% low and 37% (76 cases); Tauc gap 13% low and 23% (31 cases, and 1 with no value). Over amorphous materials of all sorts, they were 1% high and 2% for 50 bond lengths, and 1% high and 13% for 53 coordination numbers. No formation energy or thermal conductivity was compared. Those cases had ε∞ from VASP's finite field at one k-point, so the index and κ with our DFT code's ε∞ haven't been compared with measurements.", "properties": {"density": {"bar": "met", "least_change_taken_as_resolved": "12%"}, "Young's modulus": {"bar": "missed, with an error in a change of 21% (23% among films), against a bar of 11% and 64% for predicting no change", "least_change_taken_as_resolved": "26%"}, "refractive index": {"bar": "missed, with an error in a change of 4.1% among films, against a bar of 3.5% and 19% for predicting no change", "least_change_taken_as_resolved": "7%"}, "dielectric constant κ": {"bar": "missed, with an error in a change of 37% (45% among films), against a bar of 15% and 90% for predicting no change", "least_change_taken_as_resolved": "57%"}, "mean bond length": {"bar": "missed, with an error in a change of 2.7% among films, against a bar of 2% and 22% for predicting no change", "least_change_taken_as_resolved": "4%"}, "mean coordination number": {"bar": "missed, with an error in a change of 13% (15% among films), against a bar of 10% and 69% for predicting no change", "least_change_taken_as_resolved": "17%"}}}, "atoms_in_the_cell": {"Al": 4, "O": 68, "Si": 3, "Sn": 25, "W": 2}, "density_g_per_cm3": 5.816, "youngs_modulus_gpa": 121.922, "mean_coordination": 5.5, "mean_bond_length_angstrom": 1.995, "formation_energy_ev_per_atom": -2.006, "static_dielectric_constant": 12.898, "refractive_index": 2.016, "tauc_gap_ev": 2.8, "bulk_modulus_gpa": 99.597, "shear_modulus_gpa": 47.039, "electronic_dielectric_constant": 3.892, "hse06_gap_between_levels_at_gamma_ev": 2.648, "failures": [], "structure_from_the_learned_potential": {"cubic_cell_side_angstrom": 11.018, "positions_angstrom": {"Al": [[7.077, 3.542, 10.183], [0.863, 9.399, 8.734], [1.421, 4.286, 8.422], [9.019, 4.103, 8.306]], "O": [[2.851, 8.696, 10.989], [2.772, 4.841, 9.404], [10.393, 10.588, 8.484], [10.397, 9.298, 1.898], [8.404, 1.918, 2.103], [8.727, 7.063, 4.681], [8.753, 0.635, 6.183], [4.195, 3.108, 7.553], [3.476, 6.159, 1.066], [1.206, 5.112, 6.934], [4.332, 7.176, 9.216], [0.044, 0.954, 1.544], [2.972, 1.896, 2.979], [10.955, 4.928, 9.099], [6.957, 7.117, 8.446], [7.63, 1.845, 10.485], [0.957, 6.318, 0.32], [5.539, 1.085, 6.545], [6.5, 5.803, 6.024], [2.757, 0.042, 1.018], [8.017, 10.226, 3.086], [9.212, 5.536, 7.287], [2.499, 5.697, 4.007], [4.339, 1.222, 9.348], [8.555, 4.532, 9.959], [3.092, 8.744, 5.033], [7.402, 8.823, 10.65], [4.343, 8.213, 2.616], [0.417, 7.036, 5.599], [10.401, 3.66, 0.861], [3.08, 1.157, 5.881], [9.956, 4.238, 4.998], [7.807, 9.007, 6.118], [1.917, 2.635, 8.456], [9.74, 7.21, 9.885], [1.41, 7.612, 8.718], [1.968, 4.093, 2.02], [1.736, 3.316, 4.767], [9.57, 8.05, 7.513], [5.282, 3.753, 9.966], [5.657, 8.493, 4.833], [1.547, 8.11, 2.747], [5.062, 4.927, 3.281], [1.273, 10.564, 3.614], [10.938, 5.707, 3.127], [7.679, 4.166, 3.312], [10.52, 1.568, 3.975], [4.515, 10.577, 3.685], [5.307, 9.534, 9.547], [7.444, 10.953, 8.469], [4.669, 3.183, 5.082], [6.966, 3.942, 0.902], [5.799, 2.249, 2.638], [0.741, 9.411, 6.81], [10.186, 9.548, 4.711], [8.859, 10.738, 0.201], [7.633, 2.816, 5.681], [0.4, 1.221, 6.294], [6.027, 6.658, 0.17], [7.05, 7.026, 2.816], [9.195, 6.608, 1.287], [5.33, 0.084, 0.514], [9.96, 2.72, 7.703], [7.359, 3.262, 8.306], [2.884, 2.581, 10.983], [0.057, 1.882, 10.198], [0.341, 9.356, 10.56], [2.043, 10.735, 8.96]], "Si": [[7.178, 2.982, 2.145], [4.31, 2.06, 6.291], [4.345, 8.996, 4.056]], "Sn": [[1.142, 8.801, 4.865], [6.41, 4.242, 4.917], [3.334, 3.846, 3.569], [10.973, 6.645, 7.665], [1.161, 2.586, 0.955], [1.382, 9.549, 1.314], [4.471, 0.77, 2.2], [10.084, 5.489, 10.885], [5.238, 6.56, 2.061], [9.94, 10.842, 3.135], [2.63, 6.765, 10.212], [7.471, 8.661, 4.125], [3.619, 10.491, 10.228], [0.491, 1.247, 8.324], [7.973, 7.005, 6.659], [9.661, 9.89, 6.672], [9.473, 8.73, 0.124], [1.575, 1.282, 4.617], [7.267, 1.504, 7.31], [1.696, 6.176, 2.179], [9.445, 1.681, 0.391], [0.722, 5.117, 4.956], [7.008, 10.857, 10.368], [8.897, 5.872, 3.098], [9.719, 2.386, 5.649]], "W": [[5.965, 7.74, 9.754], [3.806, 2.95, 9.401]]}}, "structure_relaxed_by_dft": {"cubic_cell_side_angstrom": 10.964, "positions_angstrom": {"Al": [[7.053, 3.524, 10.134], [0.841, 9.367, 8.72], [1.43, 4.278, 8.368], [9.005, 4.092, 8.264]], "O": [[2.829, 8.68, 10.957], [2.777, 4.832, 9.353], [10.333, 10.559, 8.457], [10.238, 9.316, 1.95], [8.441, 1.795, 2.093], [8.682, 7.051, 4.643], [8.683, 0.646, 6.115], [4.251, 3.088, 7.525], [3.451, 6.131, 1.059], [1.228, 5.131, 6.896], [4.31, 7.136, 9.145], [0.104, 0.903, 1.515], [3.011, 1.887, 2.968], [10.891, 4.87, 9.037], [6.941, 7.024, 8.413], [7.602, 1.82, 10.419], [0.954, 6.249, 0.303], [5.515, 1.037, 6.48], [6.463, 5.772, 5.966], [2.778, 0.084, 1.038], [7.763, 10.201, 3.071], [9.169, 5.519, 7.239], [2.5, 5.69, 3.991], [4.349, 1.215, 9.335], [8.51, 4.532, 9.908], [3.019, 8.635, 5.022], [7.38, 8.749, 10.604], [4.302, 8.207, 2.587], [0.364, 7.024, 5.549], [10.342, 3.613, 0.852], [3.031, 1.156, 5.882], [9.911, 4.235, 4.998], [7.717, 8.984, 6.084], [1.953, 2.634, 8.373], [9.739, 7.173, 9.801], [1.398, 7.598, 8.677], [1.964, 4.078, 2.003], [1.709, 3.303, 4.725], [9.491, 8.038, 7.472], [5.278, 3.773, 9.947], [5.566, 8.306, 4.842], [1.45, 8.088, 2.711], [5.054, 4.881, 3.233], [1.387, 10.498, 3.566], [10.878, 5.649, 3.09], [7.715, 4.104, 3.304], [10.456, 1.572, 3.923], [4.536, 10.5, 3.765], [5.292, 9.478, 9.512], [7.434, 10.888, 8.414], [4.626, 3.169, 5.061], [7.01, 3.854, 0.923], [5.864, 2.173, 2.704], [0.709, 9.38, 6.773], [10.099, 9.625, 4.652], [8.828, 10.672, 0.183], [7.587, 2.818, 5.643], [0.391, 1.195, 6.23], [5.996, 6.587, 0.172], [7.013, 6.984, 2.773], [9.178, 6.621, 1.268], [5.346, 0.051, 0.566], [9.927, 2.698, 7.664], [7.34, 3.246, 8.269], [2.88, 2.592, 10.93], [0.118, 1.873, 10.116], [0.338, 9.326, 10.566], [2.037, 10.693, 8.924]], "Si": [[7.221, 2.902, 2.17], [4.292, 2.032, 6.26], [4.284, 8.91, 4.077]], "Sn": [[1.079, 8.789, 4.818], [6.368, 4.211, 4.864], [3.313, 3.835, 3.549], [10.903, 6.643, 7.629], [1.174, 2.567, 0.956], [1.302, 9.659, 1.41], [4.511, 0.721, 2.256], [10.043, 5.455, 10.822], [5.191, 6.541, 2.051], [9.635, 10.901, 3.078], [2.617, 6.77, 10.166], [7.352, 8.602, 4.114], [3.609, 10.436, 10.206], [0.548, 1.227, 8.245], [7.917, 6.977, 6.614], [9.584, 9.869, 6.637], [9.432, 8.648, 0.149], [1.568, 1.267, 4.561], [7.219, 1.502, 7.268], [1.682, 6.171, 2.167], [9.44, 1.647, 0.303], [0.723, 5.112, 4.936], [6.971, 10.781, 10.307], [8.855, 5.847, 3.072], [9.674, 2.386, 5.617]], "W": [[5.946, 7.677, 9.705], [3.809, 2.961, 9.361]]}}, "run_times": ["melt and quench on the learned potential PET-MAD-S 1.6, 6 runs (97 to 102 atoms): 1,895 to 4,692 s each on 16 vCPUs (AMD EPYC, Intel Xeon).", "r²SCAN response to a field in our DFT code, 4 runs (97 to 102 atoms): 28 to 32 s each on one H100."]}